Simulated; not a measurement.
{"formula": "W2MoSe2S4", "space_group": "P3m1", "property": "spin–orbit splittings at the band edges", "method": {"name": "r²SCAN with spin–orbit coupling", "program": "dft", "known_error": "In our tests on 11 semiconductors with no atom heavier than tellurium, r²SCAN's split-off energies were typically 5% under the measured ones (in Carrier and Wei, arXiv:cond-mat/0403409), while its gaps are usually too narrow, and its spin splittings have had only one test against measurement (Sakano et al., arXiv:1205.3005)."}, "notes": ["The bands, and so the gap, were made self-consistent with spin–orbit coupling, with no atom moved.", "The remaining notes are on the crystal's structure and ground state.", "With spin–orbit coupling a gap in r²SCAN+rVV10 is usually too narrow, so it needn't be nearer the real one than the gap without."], "caution": "The crystal's structure or ground state is in some doubt; see the notes after the results.", "values": {"r²SCAN_gap_without_the_coupling_eV": 0.74, "r²SCAN_gap_with_the_coupling_eV": 0.52, "valence_top_at": "H", "conduction_bottom_at": "H", "valence_spin_splitting_meV": 430, "conduction_spin_splitting_meV": 3}, "structure": {"cell": {"a": 3.212, "c": 19.63}, "sites": [["W", "1a", 0, 0, 0], ["W", "1b", "1/3", "2/3", 0.3276], ["Mo", "1a", 0, 0, 0.6541], ["Se", "1a", 0, 0, 0.2411], ["Se", "1a", 0, 0, 0.4141], ["S", "1b", "1/3", "2/3", 0.0789], ["S", "1b", "1/3", "2/3", 0.5755], ["S", "1b", "1/3", "2/3", 0.7327], ["S", "1b", "1/3", "2/3", 0.9211]], "relaxed_in": "r²SCAN+rVV10", "starting_structure": "a calculated one from the Alexandria database"}, "ground_state": {"method": "r²SCAN+rVV10", "program": "dft", "energy_above_hull_meV_per_atom": 41, "magnetic_order": "none"}, "notes_on_the_results": {"notes": ["Without the coupling, neither edge is a threefold level that lies clear of the other bands, so no split-off energy is given.", "Spins at the valence edge: the band's two branches lie 427 meV apart, with their spins along [0 0 1]. The edge is a valley away from the k-points at which time reversal makes them meet, so it has no linear coefficient.", "Spins at the conduction edge: the band's two branches lie 3.1 meV apart. The edge is a valley away from the k-points at which time reversal makes them meet, so it has no linear coefficient.", "The remaining notes are on the crystal's structure and ground state.", "Another structure of this formula, one from the Materials Project in space group P-6m2, lies 6 meV per atom below the crystal.", "At its size, the gap in r²SCAN+rVV10 is typically 20 to 40% too narrow, by our tests, and can be under half the real one."]}, "run_times": {"this_property": ["r²SCAN single point, 2 runs (9 atoms): 12 s (98 k-points) and 24 s (288 k-points) on 4 vCPUs (Intel Xeon).", "r²SCAN single point with band energies (9 atoms, 200 k-points, bands at 123 k-points): 15 s on 16 vCPUs (Intel Xeon).", "r²SCAN single point with band energies, 2 runs (9 atoms, 200 k-points): 29 s (bands at 51 k-points) and 37 s (bands at 9 k-points) on 4 vCPUs (Intel Xeon).", "r²SCAN+SOC single point with band energies (9 atoms, 144 k-points, with a search for the band edges over many further k-points): 30 s on 16 vCPUs (Intel Xeon).", "Together these used 19 vCPU-minutes."]}}